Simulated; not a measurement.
{"formula": "Ca3LaSe4", "space_group": "Cmmm", "property": "Bader charges", "method": {"name": "r²SCAN+rVV10, with Bader's analysis of the density", "program": "our DFT code", "known_error": "In our tests on over 100 crystals, our DFT code's and VASP's mean charges of an element differed by 0.01 e in the median, and by about 0.3 e at most, in perchlorates, where our DFT code's match a calculation with all the electrons."}, "notes": ["A Bader charge is not an oxidation state: in a salt it's usually smaller, and in an alloy it also counts how the atoms share the space.", "Our own script averages the atoms' charges, and gives any maximum of the density on a bond between two like atoms of a non-metal or metalloid to those atoms.", "Electrons between the atoms, as in an electride, count as an atom's unless the density has a maximum there."], "values": {"mean_charges_e": {"Ca": 1.46, "La": 1.65, "Se": -1.51}, "mean_basin_volumes_Å3": {"Ca": 14.0, "La": 22.8, "Se": 36.5}}, "structure": {"cell": {"a": 8.43, "b": 11.904, "c": 4.199}, "sites": [["Ca", "2a", 0, 0, 0], ["Ca", "4f", 0.25, 0.25, 0.5], ["La", "2b", 0.5, 0, 0], ["Se", "4h", 0.2422, 0, 0.5], ["Se", "4i", 0, 0.2471, 0]], "relaxed_in": "r²SCAN+rVV10", "starting_structure": "a calculated one from the Alexandria database"}, "ground_state": {"method": "r²SCAN+rVV10", "program": "our DFT code", "energy_above_hull_meV_per_atom": 43, "magnetic_order": "none"}, "run_times": {"this_property": ["Our DFT code, r²SCAN+rVV10 single point with Bader charges (8 atoms, 432 k-points): 12 s on 16 vCPUs (AMD EPYC)."]}}